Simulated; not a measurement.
{"series": "H replaced by Cl (1/3 for each (1×1) cell), on H-ended (111) faces of the class: group IV", "what_changes": "the material, and with it the slab's cell and thickness", "about": "These values are gathered from the members' own records, and the series may have further members that aren't given here. A pair of members is compared in the methods that have both. The methods disagree on it if two put it in opposite orders, each by more than any stated margin, and it's otherwise too close to tell if one is within that margin. Signs are counted likewise. A percentage is null where the mean size is within the margin. Agreement between methods doesn't show that they're right.", "quantities": [{"quantity": "the mean energy of H(surface) + HCl(g) → Cl(surface) + H₂(g), in eV", "methods_and_checks": ["r²SCAN+rVV10, on the lowest structures that a search on learned potentials and DFT's relaxations found. A mean or a change counts from the starting surface. RPBE, rev-vdW-DF2 and HSE06 are single points on the r²SCAN+rVV10 structures and lattice, and of those only rev-vdW-DF2 has dispersion. The cell keeps the untreated lattice, so a modified layer can be strained. Energies have no zero-point, thermal or spin–orbit terms, and none is a barrier. Against measurements, r²SCAN+rVV10 overbound atoms on metals by a mean 12% of their bonds (28% for halogens), where RPBE erred by 5%, and its shifts of levels were off by 38%. Both missed our marks. No binding energy was checked on a semiconductor."], "members": [{"member": "Ge(111), with one H on each top Ge atom, at 2.4 per nm²", "note": "The added atoms lie on the surface, and break none of its back bonds.", "r²SCAN+rVV10": -0.73, "RPBE": -0.55, "rev-vdW-DF2": -0.76, "HSE06": -0.53}, {"member": "Si(111), with one H on each top Si atom, at 2.6 per nm²", "note": "The added atoms lie on the surface, and break none of its back bonds.", "r²SCAN+rVV10": -0.87, "RPBE": -0.64, "rev-vdW-DF2": -0.88, "HSE06": -0.66}], "agreement": {"margin": 0.03, "all methods": {"on_each_member's_sign": {"agree": 2, "disagree": 0}, "on_each_pair's_order": {"agree": 1, "disagree": 0}}, "RPBE against r²SCAN+rVV10": {"on_each_member's_sign": {"agree": 2, "disagree": 0}, "on_each_pair's_order": {"agree": 1, "disagree": 0}, "mean_difference": 0.205, "mean_absolute_difference_as_percent_of_the_mean_size": 25.6, "mean_absolute_difference_in_changes_between_members_as_percent_of_their_mean_size": 35.7}, "rev-vdW-DF2 against r²SCAN+rVV10": {"on_each_member's_sign": {"agree": 2, "disagree": 0}, "on_each_pair's_order": {"agree": 1, "disagree": 0}, "mean_difference": -0.02, "mean_absolute_difference_as_percent_of_the_mean_size": 2.5, "mean_absolute_difference_in_changes_between_members_as_percent_of_their_mean_size": 14.3}, "HSE06 against r²SCAN+rVV10": {"on_each_member's_sign": {"agree": 2, "disagree": 0}, "on_each_pair's_order": {"agree": 1, "disagree": 0}, "mean_difference": 0.205, "mean_absolute_difference_as_percent_of_the_mean_size": 25.6, "mean_absolute_difference_in_changes_between_members_as_percent_of_their_mean_size": 7.1}}}, {"quantity": "the rise of the vacuum level over the slab's inside, in eV", "methods_and_checks": ["r²SCAN+rVV10, on the lowest structures that a search on learned potentials and DFT's relaxations found. A mean or a change counts from the starting surface. RPBE, rev-vdW-DF2 and HSE06 are single points on the r²SCAN+rVV10 structures and lattice, and of those only rev-vdW-DF2 has dispersion. The cell keeps the untreated lattice, so a modified layer can be strained. Energies have no zero-point, thermal or spin–orbit terms, and none is a barrier. Against measurements, r²SCAN+rVV10 overbound atoms on metals by a mean 12% of their bonds (28% for halogens), where RPBE erred by 5%, and its shifts of levels were off by 38%. Both missed our marks. No binding energy was checked on a semiconductor."], "members": [{"member": "Ge(111), with one H on each top Ge atom, at 2.4 per nm²", "r²SCAN+rVV10": 0.85, "RPBE": 0.82, "rev-vdW-DF2": 0.81, "HSE06": 0.88}, {"member": "Si(111), with one H on each top Si atom, at 2.6 per nm²", "r²SCAN+rVV10": 0.57, "RPBE": 0.54, "rev-vdW-DF2": 0.54, "HSE06": 0.61}], "agreement": {"margin": 0.03, "all methods": {"on_each_member's_sign": {"agree": 2, "disagree": 0}, "on_each_pair's_order": {"agree": 1, "disagree": 0}}, "RPBE against r²SCAN+rVV10": {"on_each_member's_sign": {"agree": 2, "disagree": 0}, "on_each_pair's_order": {"agree": 1, "disagree": 0}, "mean_difference": -0.03, "mean_absolute_difference_as_percent_of_the_mean_size": 4.2, "mean_absolute_difference_in_changes_between_members_as_percent_of_their_mean_size": 0.0}, "rev-vdW-DF2 against r²SCAN+rVV10": {"on_each_member's_sign": {"agree": 2, "disagree": 0}, "on_each_pair's_order": {"agree": 1, "disagree": 0}, "mean_difference": -0.035, "mean_absolute_difference_as_percent_of_the_mean_size": 4.9, "mean_absolute_difference_in_changes_between_members_as_percent_of_their_mean_size": 3.6}, "HSE06 against r²SCAN+rVV10": {"on_each_member's_sign": {"agree": 2, "disagree": 0}, "on_each_pair's_order": {"agree": 1, "disagree": 0}, "mean_difference": 0.035, "mean_absolute_difference_as_percent_of_the_mean_size": 4.9, "mean_absolute_difference_in_changes_between_members_as_percent_of_their_mean_size": 3.6}}}]}